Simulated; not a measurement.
{"formula": "La4Ru2In5", "space_group": "P2/m", "property": "Mössbauer parameters", "of": {"nucleus": "99Ru"}, "method": {"name": "r²SCAN", "program": "dft", "known_error": "In our tests its isomer shifts missed 11 measured ones by 0.06 mm/s on average, of a range of 1.9."}, "notes": ["The parameters are for atoms at rest. Velocities are for the γ ray of 89.4 keV. The coupling is eQVzz, for the excited level's tabulated quadrupole moment Q of +231 mb (Stone, IAEA, INDC(NDS)-0833, 2021).", "The isomer shift is against Ru metal, from the density at the nucleus by a straight line that is fitted to the measured shifts of 11 sites. Four of those are complex ions, which we calculated in salts of our own choice. We haven't compared this nucleus's calculated couplings with measured ones.", "Spin–orbit coupling is left out, which can move the gradients at and beside In. In our tests it moved some heavy elements' by next to nothing, and Bi's in Bi₂Se₃ by over half.", "Where the asymmetry is near 1, the signs and Vzz's axis say little."], "structure": {"cell": {"a": 7.89, "b": 3.904, "c": 9.76, "beta": 93.24}, "sites": [["La", "2m", 0.2875, 0, 0.5525], ["La", "2m", 0.3311, 0, 0.156], ["Ru", "2n", 0.4172, 0.5, 0.3483], ["In", "1b", 0, 0.5, 0], ["In", "2n", 0.0485, 0.5, 0.3243], ["In", "2n", 0.3137, 0.5, 0.8413]], "relaxed_in": "r²SCAN", "starting_structure": "a calculated one from the Alexandria database"}, "values": {"sites": {"Ru": {"isomer_shift_mm_per_s": -0.04, "quadrupole_coupling_mm_per_s": 0.79, "Vzz_1e21_V_per_m2": 10.2, "asymmetry": 0.91, "Vzz_axis": "along b"}}}, "ground_state": {"method": "r²SCAN", "program": "dft", "energy_above_hull_meV_per_atom": 114, "magnetic_order": "none"}, "notes_on_the_results": {"notes": ["By Löwdin's projections, Ru's d orbitals hold 7.55 electrons, and dxy + dx²−y² − (dxz + dyz)/2 − dz² is −0.09, with z along the axis of Vzz. These counts move charge from anions to cations, so they compare only between sites with like neighbours, and to about 0.03 electron. A positive imbalance makes Vzz more positive, but uneven p orbitals, which aren't counted, often outweigh it."]}, "run_times": {"this_property": ["r²SCAN single point with electric field gradients, 2 runs (11 atoms): 13 s (300 k-points) and 22 s (660 k-points) on 16 vCPUs (AMD EPYC).", "r²SCAN single point (11 atoms, 300 k-points): 18 s on 16 vCPUs (AMD EPYC).", "Together these used 14 vCPU-minutes."]}}